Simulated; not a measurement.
{"film": "amorphous In–Ga–Zn oxide (In:Ga:Zn = 3:1:1)", "defect": "one added H", "method": "Plane-wave PAW DFT in VASP 6.6.1, with the potentials In_d, Ga_d_GW, Zn, O and H, at 450 eV, in a periodic amorphous cell of about 72 metal atoms, made self-consistent at the one k-point (¼, ¼, ¼). Each run begins with a rough one in PBEsol, which in a charged cell gives a BRMIX warning, as it starts from neutral atoms. Every run is a single point at a structure that r²SCAN relaxed in our DFT code, in a cell that a learned potential had quenched. A defect's structure is a minimum from a search about one site. It needn't be the lowest there, nor its charge the stable one. The cell has one defect for about 100 O, and a uniform background cancels any charge. Its O are matched to the perfect film's by the least movement, which also names any vacant site, and a distance from the defect is from the nearest of that site and its H. The O K edge is the absorption of X-rays by one O's 1s electron, in the dipole approximation, as the mean of three polarisations. The cell is made self-consistent, without spin, with a whole 1s electron or half of one taken from that O and from the cell, in the meta-GGA r²SCAN or LAK. With that density held, the empty levels are found at four special k-points. A line's energy is its level, plus the cost in total energy of the whole hole in the same functional, plus one constant for each method, which puts crystalline ZnO's highest peak at 537.6 eV, the median of seven published spectra, which span 1.1 eV. Lines are Gaussians, 1 eV wide at half height, and there are no vibrations or excitations of a second electron. Everything is for 528 to 548 eV. The edge is where the cross-section first reaches 0.25 Mb, the mean energy is weighted by it, and a peak is a maximum that stands out by 3% of the highest. An initial-state shift is the depth of r²SCAN's 1s level with no hole, less the mean in the perfect cell. For that, the levels of the half of the atoms that lie furthest from the defect are aligned with the perfect cell's. The O is the hydroxyl's, or at a vacancy the one within 4 Å whose level the vacancy changes most, up or down. It's compared with the O at the same site of the perfect film. A film's spectrum would be the mean over all its O. The initial-state shifts aren't corrected for the charged defect's periodic images or background. In, Ga and Zn count as bonded to O within 2.65, 2.35 and 2.5 Å, and to H within 2.45, 2.2 and 2.25, and H to O within 1.3.", "film's_making": "The film is modelled by 8 cubic, periodic and stoichiometric cells of 168 atoms, with no surface and no hydrogen of their own. A learned potential cooled each from a melt, at 10 K/ps from 1,900 to 700 K, at no pressure. r²SCAN relaxed the cells to zero pressure, though a cube keeps a shear stress of about 1 GPa, and aged them: it put a vacancy (neutral, and +2) or a proton at each O, or a hydride beside each metal atom, relaxed, undid that and relaxed again, and kept any form that was over 0.04 eV lower with no O–O or metal–metal bond. A wider search can still find lower ones. A sputtered or ALD film isn't made so, and its structure may differ.", "known_errors": "At three sites in r²SCAN with a whole hole, a 3×3×3 mesh in place of the four k-points changed the cross-section by 1% on average, and moved the edge and peaks by at most 0.1 eV, though a faint peak can come or go. No larger cell was tried, and no second code has repeated a spectrum.", "lab_check": "Six measured peaks of crystalline β-Ga₂O₃, In₂O₃ and Mg(OH)₂ were compared with our nearest ones. On the scale that we had fixed beforehand, from the highest peaks of ZnO and MgO, r²SCAN's with a whole hole were 1.0 eV off on average, or 30% of the peaks' spacing, which misses our bar of 15%. That matched different peaks of MgO, so after seeing the spectra we set the scale here on ZnO alone. On it the miss is 0.5 eV (15%) with a whole hole in either functional, which is no fresh test. Half a hole does as well on the oxides, but gives no separate first peak in the hydroxide. The heights weren't checked, and we found no measured spectrum of a film like these or of a defect.", "series": "O K edges: added H atoms in amorphous In–Ga–Zn oxide (In:Ga:Zn = 3:1:1)", "cell": {"name": "cell 4, site 160", "atoms_with_no_defect": "In42 Ga14 Zn14 O98", "side_Å": 13.01, "film's_density_g/cm³": 6.27}, "charge": "+1", "hydrogen_is": "a hydroxyl", "atoms_within_4_Å_of_the_defect_or_described_below,_by_their_numbers_in_this_cell,_xyz_in_Å": "H 168: 0.00 0.00 0.00; O 82: -0.88 0.26 0.35; O 141: 0.99 -1.37 -0.80; In 19: -0.43 -2.40 0.36; O 99: 0.16 1.48 -2.03; Ga 50: 1.38 2.03 -0.78; O 156: 2.51 0.91 0.13; In 26: -2.00 1.18 -1.44; In 34: -1.07 2.07 1.45; In 30: 0.36 -0.82 -2.63; O 133: 0.98 -1.98 1.88; In 16: 2.60 -1.12 0.67; O 149: -1.73 -0.69 -2.54; O 163: 0.44 3.25 0.27; O 96: -2.30 -2.55 -0.64; O 166: -2.15 2.89 -0.19; O 167: -2.80 0.97 2.18; O 137: -1.77 -2.64 1.99; O 160: -0.39 0.45 3.74; In 7: -2.21 -0.81 3.11; O 135: 1.32 2.56 2.75", "O": "atom 82", "is": "a hydroxyl's O", "neighbours_(and_how_many_O_each_metal_has)": "In at 2.12 Å (5 O), In at 2.31 Å (6 O); H at 0.979 Å", "from_the_defect_Å": 0.98, "in_the_perfect_film": "In at 2.07 Å (5 O), In at 2.18 Å (6 O), In at 2.25 Å (6 O)", "moved_from_there_Å": 0.1, "initial-state_shift_in_r²SCAN_eV": 0.91, "of_which_the_change_from_the_perfect_film_eV": 1.39, "absorption_in_the_perfect_film": {"cross-section_in_Mb_at_every_0.5_eV_from_528_eV": {"r²SCAN, whole hole": "0.00 0.00 0.00 0.02 0.07 0.19 0.36 0.50 0.68 0.81 0.80 0.73 0.64 0.52 0.47 0.50 0.57 0.75 0.96 1.01 0.82 0.65 0.56 0.47 0.44 0.44 0.42 0.41 0.39 0.32 0.26 0.24 0.25 0.26 0.25 0.27 0.31 0.32 0.34 0.37 0.40", "r²SCAN, half a hole": "0.00 0.00 0.01 0.04 0.12 0.24 0.38 0.61 0.80 0.83 0.83 0.83 0.74 0.60 0.53 0.53 0.64 0.88 1.13 1.16 1.04 0.91 0.74 0.64 0.60 0.55 0.54 0.55 0.48 0.37 0.31 0.30 0.30 0.28 0.28 0.31 0.32 0.34 0.38 0.42 0.43", "LAK, whole hole": "0.00 0.00 0.00 0.03 0.09 0.21 0.37 0.49 0.66 0.78 0.77 0.72 0.65 0.53 0.47 0.49 0.55 0.71 0.91 0.97 0.81 0.65 0.56 0.46 0.42 0.43 0.41 0.40 0.38 0.32 0.26 0.24 0.26 0.26 0.24 0.26 0.30 0.32 0.34 0.36 0.38"}, "peaks_in_eV_(and_Mb)": {"r²SCAN, whole hole": "532.7 (0.83), 537.3 (1.03)", "r²SCAN, half a hole": "533.3 (0.84), 537.3 (1.18)", "LAK, whole hole": "532.7 (0.79), 537.3 (0.98)"}, "edge_eV": {"r²SCAN, whole hole": 530.67, "r²SCAN, half a hole": 530.55, "LAK, whole hole": 530.61}, "mean_energy_eV": {"r²SCAN, whole hole": 537.89, "r²SCAN, half a hole": 537.95, "LAK, whole hole": 537.88}}, "absorption_with_the_defect": {"cross-section_in_Mb_at_every_0.5_eV_from_528_eV": {"r²SCAN, whole hole": "0.00 0.00 0.00 0.00 0.00 0.00 0.00 0.02 0.06 0.16 0.32 0.47 0.67 0.85 0.92 0.90 0.86 0.79 0.85 1.01 1.09 1.06 1.03 0.92 0.72 0.55 0.43 0.38 0.39 0.41 0.38 0.35 0.37 0.37 0.35 0.32 0.31 0.31 0.32 0.36 0.38", "r²SCAN, half a hole": "0.00 0.00 0.00 0.00 0.00 0.00 0.01 0.03 0.09 0.19 0.32 0.52 0.70 0.72 0.69 0.67 0.66 0.66 0.73 0.88 1.02 1.11 1.28 1.35 1.20 0.86 0.63 0.58 0.58 0.54 0.48 0.47 0.46 0.46 0.44 0.40 0.37 0.35 0.37 0.39 0.38", "LAK, whole hole": "0.00 0.00 0.00 0.00 0.00 0.00 0.00 0.01 0.06 0.14 0.29 0.43 0.61 0.83 0.97 0.97 0.92 0.84 0.82 0.94 1.03 1.00 0.96 0.92 0.77 0.60 0.45 0.37 0.36 0.39 0.39 0.35 0.35 0.36 0.34 0.33 0.31 0.31 0.31 0.34 0.37"}, "peaks_in_eV_(and_Mb)": {"r²SCAN, whole hole": "535.0 (0.92), 538.0 (1.09)", "r²SCAN, half a hole": "534.3 (0.73), 539.4 (1.36)", "LAK, whole hole": "535.2 (0.98), 538.1 (1.03), 542.7 (0.40)"}, "edge_eV": {"r²SCAN, whole hole": 532.79, "r²SCAN, half a hole": 532.75, "LAK, whole hole": 532.88}, "mean_energy_eV": {"r²SCAN, whole hole": 539.0, "r²SCAN, half a hole": 539.5, "LAK, whole hole": 539.0}}, "change_from_the_perfect_film_eV": {"edge": {"r²SCAN, whole hole": 2.12, "r²SCAN, half a hole": 2.2, "LAK, whole hole": 2.27}, "mean energy": {"r²SCAN, whole hole": 1.11, "r²SCAN, half a hole": 1.55, "LAK, whole hole": 1.13}}, "run_times": ["r²SCAN ground state, with core levels and field gradients, in VASP, 2 runs (168 to 169 atoms): 494 to 842 s each on 16 vCPUs (AMD EPYC).", "r²SCAN single point with a core hole, and its absorption at that density, in VASP, 2 runs (168 to 169 atoms): 2,722 to 2,791 s each on 16 vCPUs (AMD EPYC).", "r²SCAN single point with half a core hole, and its absorption at that density, in VASP, 2 runs (168 to 169 atoms): 2,038 to 2,834 s each on 16 vCPUs (AMD EPYC).", "LAK single point with a core hole, and its absorption at that density, in VASP, 2 runs (168 to 169 atoms): 2,191 to 3,151 s each on 16 vCPUs (AMD EPYC, Intel Xeon).", "LAK ground state, with core levels and field gradients, in VASP, 2 runs (168 to 169 atoms): 495 to 720 s each on 16 vCPUs (Intel Xeon)."]}